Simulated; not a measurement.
{"formula": "Sc2Zr8O19", "space_group": "P-4m2", "property": "orbital make-up of the electronic states", "method": {"name": "r²SCAN, with Löwdin's projections of the states", "program": "our DFT code", "known_error": "In our tests on 61 crystals, our DFT code and VASP agreed within 0.05 eV on a centre and 1 point on a share nine times in ten, but another choice of orbitals often changes a share by 10 to 60% of itself, and typically moves a centre by 0.1 eV, or by 0.3 for an early metal's d and 0.7 for a metal's p."}, "notes": ["Our DFT code projects the states on free atoms' orbitals, made orthogonal by Löwdin's method, and our own script averages over energy, so counts and shares are approximate.", "A shell's centre is the mean energy of the middle 80% of its filled states, over all its element's atoms, and its marks are the means around their 10% and 90% points. Its count includes its share of the bonds, so a formally empty shell has one too.", "What a shell has below the lowest energy that is counted, as in the 2s bands of N, O and F, is left out, so its count can be short.", "Energies are from the valence-band top, and states are counted down to −12 eV. A shell may have gaps between its marks, so its centre is a mean and needn't be a level. Weight in a distant band can pull a mark far out, and the centre too.", "The shares of the highest filled and the lowest empty state are means over any states that are degenerate with them. Those within 0.3 eV can differ, since a flatter band nearby can outweigh that state.", "The rest of the states lies in shells that aren't named, such as most elements' outer s, or in no orbital, as between the atoms. Most metals' empty p shells aren't projected on, so their neighbours' counts and shares take in part of that weight.", "The d shell of Sc is wide enough to take in part of the neighbours' states, so its weight in the filled states can be too high.", "The remaining notes are on the crystal's structure and ground state.", "The gap in r²SCAN is typically 20 to 30% too narrow, by our tests."], "structure": {"cell": {"a": 3.597, "c": 25.477}, "sites": [["Sc", "2g", 0, 0.5, 0.4479], ["Zr", "2g", 0, 0.5, 0.05], ["Zr", "2g", 0, 0.5, 0.2519], ["Zr", "2g", 0, 0.5, 0.6458], ["Zr", "2g", 0, 0.5, 0.8495], ["O", "1a", 0, 0, 0], ["O", "1b", 0.5, 0.5, 0], ["O", "1c", 0.5, 0.5, 0.5], ["O", "2e", 0, 0, 0.1048], ["O", "2e", 0, 0, 0.2091], ["O", "2e", 0, 0, 0.313], ["O", "2e", 0, 0, 0.4172], ["O", "2f", 0.5, 0.5, 0.0962], ["O", "2f", 0.5, 0.5, 0.1939], ["O", "2f", 0.5, 0.5, 0.2934], ["O", "2f", 0.5, 0.5, 0.3942]], "relaxed_in": "r²SCAN", "starting_structure": "a calculated one from the Alexandria database"}, "values": {"filled_shells": {"Sc 3d": {"electrons_per_atom": 1.2, "centre_eV": -2.91, "lower_mark_eV": -4.3, "upper_mark_eV": -1.4}, "Zr 4d": {"electrons_per_atom": 1.7, "centre_eV": -3.7, "lower_mark_eV": -5.0, "upper_mark_eV": -1.4}, "O 2p": {"electrons_per_atom": 4.9, "centre_eV": -2.61, "lower_mark_eV": -4.6, "upper_mark_eV": -0.9}}, "shares_within_0.3_eV_of_the_valence_band_top_percent": {"O 2p": 96, "Zr 4d": 2, "the rest": 2}, "shares_within_0.3_eV_of_the_conduction_band_bottom_percent": {"Sc 3d": 80, "Zr 4d": 6, "O 2p": 5, "the rest": 9}, "shares_of_the_highest_filled_state_percent": {"O 2p": 97, "Zr 4d": 1, "the rest": 2}, "shares_of_the_lowest_empty_state_percent": {"Sc 3d": 82, "Zr 4d": 7, "O 2p": 3, "the rest": 9}}, "ground_state": {"method": "r²SCAN", "program": "our DFT code", "energy_above_hull_meV_per_atom": 77, "magnetic_order": "none"}, "run_times": {"this_property": ["Our DFT code, r²SCAN single point with density of states (29 atoms, 147 k-points, 768-point k-mesh for the density of states): 56 s on 16 vCPUs (AMD EPYC)."]}}